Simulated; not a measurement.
{"formula": "Y2MoO5", "space_group": "Pnma", "property": "Bader charges", "method": {"name": "r²SCAN+U (U = 2.7 eV on Mo), with Bader's analysis of the density", "program": "our DFT code", "known_error": "In our tests on over 100 crystals, our DFT code's and VASP's mean charges of an element differed by 0.01 e in the median, and by about 0.3 e at most, in perchlorates, where our DFT code's match a calculation with all the electrons."}, "notes": ["Sites are numbered by element in the order of the structure's list, and are given only where an element's atoms differ by 0.05 e or more.", "A Bader charge is not an oxidation state: in a salt it's usually smaller, and in an alloy it also counts how the atoms share the space.", "Our own script averages the atoms' charges, and gives any maximum of the density on a bond between two like atoms of a non-metal or metalloid to those atoms.", "The remaining notes are on the crystal's structure and ground state.", "The gap in r²SCAN+U may be too narrow, but a U on Mo or W can also open a gap in a crystal that is really a metal.", "r²SCAN+U can choose the wrong magnetic order, or give one to a crystal that really has none."], "caution": "The crystal's structure or ground state is in some doubt; see the notes after the results.", "structure": {"cell": {"a": 9.566, "b": 6.512, "c": 5.84}, "sites": [["Y", "8d", 0.1735, 0.001, 0.0286], ["Mo", "4c", 0.4994, 0.25, 0.9444], ["O", "4c", 0.0037, 0.25, 0.9309], ["O", "4c", 0.1832, 0.25, 0.3392], ["O", "4c", 0.2918, 0.25, 0.8188], ["O", "8d", 0.0901, 0.5306, 0.6562]], "relaxed_in": "r²SCAN+U (U = 2.7 eV on Mo)", "starting_structure": "a calculated one from the Alexandria database"}, "values": {"mean_charges_e": {"Y": 2.2, "Mo": 2.31, "O": -1.34}, "charges_of_unlike_sites_e": {"O1": -1.36, "O2": -1.39, "O3": -1.38, "O4": -1.3}, "mean_basin_volumes_Å3": {"Y": 11.6, "Mo": 10.4, "O": 11.5}}, "ground_state": {"method": "r²SCAN+U", "program": "our DFT code", "energy_above_hull_meV_per_atom": 33, "magnetic_order": "ferromagnetic", "kind_of_order_is_decided_in_this_method": false}, "notes_on_the_results": {"notes": ["The remaining notes are on the crystal's structure and ground state.", "The magnetic order is undecided, since the lowest states are too close to rank with confidence.", "The gap depends on the order: in r²SCAN+U and on the same k-points, another state, with opposed spins and no net moment, has a gap that is 0.46 eV wider.", "A U works against bonds between atoms of Mo or W, and favours moments in their place: in our tests with r²SCAN, it removed the pairs of MoO₂'s measured structure, and took the real La₂Mo₂O₇ from 9 to 67 meV per atom above the hull. Here such atoms have moments and lie near enough to bond, so those moments, the structure and any gap may be false, and the crystal may seem more stable than it is."]}, "run_times": {"this_property": ["Our DFT code, r²SCAN+U single point with Bader charges (32 atoms, 120 k-points, spin-polarised): 58 s on 16 vCPUs (AMD EPYC)."]}}